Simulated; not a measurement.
{"formula": "MgInAl", "space_group": "C2/m", "property": "orbital make-up of the electronic states", "method": {"name": "r²SCAN, with Löwdin's projections of the states", "program": "our DFT code", "known_error": "In our tests on 61 crystals, our DFT code and VASP agreed within 0.05 eV on a centre and 1 point on a share nine times in ten, but another choice of orbitals often changes a share by 10 to 60% of itself, and typically moves a centre by 0.1 eV, or by 0.3 for an early metal's d and 0.7 for a metal's p."}, "notes": ["Our DFT code projects the states on free atoms' orbitals, made orthogonal by Löwdin's method, and our own script averages over energy, so counts and shares are approximate.", "A shell's centre is the mean energy of the middle 80% of its filled states, over all its element's atoms, and its marks are the means around their 10% and 90% points. Its count includes its share of the bonds, so a formally empty shell has one too.", "Energies are from the Fermi level, and states are counted down to −17 eV. A shell may have gaps between its marks, so its centre is a mean and needn't be a level. Weight in a distant band can pull a mark far out, and the centre too.", "Densities of states are of both spins, and are converged to about 5%, except beside narrow peaks and in dips. Those at the Fermi level are averaged over about 0.1 eV, so beside a steep edge they take in its tail.", "The rest of the states lies in shells that aren't named, such as most elements' outer s, or in no orbital, as between the atoms. Most metals' empty p shells aren't projected on, so their neighbours' counts and shares take in part of that weight.", "These states are calculated without spin–orbit coupling, which would split In 5p."], "caution": "The crystal's structure or ground state is in some doubt; see the notes after the results.", "structure": {"cell": {"a": 4.395, "b": 4.398, "c": 13.347, "beta": 98.87}, "sites": [["Mg", "4i", 0.1476, 0, 0.2804], ["In", "4i", 0.4302, 0, 0.8891], ["Al", "4i", 0.2805, 0, 0.5661]], "relaxed_in": "r²SCAN", "starting_structure": "a calculated one from the Alexandria database"}, "values": {"filled_shells": {"In 5s": {"electrons_per_atom": 1.3, "centre_eV": -5.36, "lower_mark_eV": -8.5, "upper_mark_eV": -1.5}, "In 5p": {"electrons_per_atom": 2.3, "centre_eV": -3.11, "lower_mark_eV": -7.2, "upper_mark_eV": -0.6}, "Al 3p": {"electrons_per_atom": 2.4, "centre_eV": -3.74, "lower_mark_eV": -7.7, "upper_mark_eV": -0.8}}, "states_at_the_fermi_level_per_eV_per_atom": 0.41, "mean_states_per_eV_per_atom_in_ranges_from_the_fermi_level": {"−1.5 to 0 eV": 0.38, "−0.3 to 0 eV": 0.39, "0 to 0.3 eV": 0.43, "0 to 1.5 eV": 0.42}, "shares_at_the_fermi_level_percent": {"In 5p": 34, "Al 3p": 28, "In 5s": 9, "the rest": 29}, "states_at_the_fermi_level_per_eV_per_atom_of_its_element": {"In 5s": 0.11, "In 5p": 0.42, "Al 3p": 0.35}}, "ground_state": {"method": "r²SCAN", "program": "our DFT code", "energy_above_hull_meV_per_atom": 79, "magnetic_order": "none"}, "notes_on_the_results": {"notes": ["Within 1.5 eV of the Fermi level the density of states, per eV and atom and averaged over about 0.1 eV, is highest (0.44) at +0.05 eV. Within 1.5 eV of the Fermi level it is lowest (0.35) at −1.35 eV.", "The remaining notes are on the crystal's structure and ground state.", "The crystal's relaxation moved far from the starting structure."]}, "run_times": {"this_property": ["Our DFT code, r²SCAN single point with density of states (6 atoms, 432 k-points, 2,205-point k-mesh for the density of states): 13 s on 16 vCPUs (AMD EPYC)."]}}